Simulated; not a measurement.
{"formula": "C12H20O2", "space_group": "P2_1", "property": "refractive index and optical absorption", "method": {"name": "r²SCAN+rVV10 by independent particles, moved to HSE06's gap, without excitons, local fields, phonons or spin–orbit coupling", "program": "dft", "known_error": "In our tests on three crystals of molecules or rare-gas atoms the refractive index was 6 to 9% too high, partly because their relaxed cells are denser than the measured ones."}, "notes": ["The onsets rest on HSE06's gap, which is too narrow in such crystals, and leave out excitons, which lower a real edge and so take back much of that error, or reverse it. In our two tests, that gap lay 0.3 and 0.4 eV above the measured edge of absorption.", "Coordinates of k are in the reciprocal axes of the conventional cell.", "The remaining notes are on the crystal's structure and ground state.", "In a crystal of molecules, the gap in r²SCAN+rVV10 was typically 35 to 45% narrower than by G₀W₀ in our tests."], "caution": "The crystal's structure or ground state is in some doubt; see the notes after the results.", "values": {"refractive_index_at_long_wavelengths": 1.64, "electronic_permittivity": 2.69, "refractive_index_at_589_nm": 1.66, "refractive_index_at_589_nm_by_polarisation": {"along b": 1.64, "at 41° from a": 1.64, "at 32° from c": 1.69}, "birefringence_at_long_wavelengths": 0.045, "birefringence_at_589_nm": 0.052, "abbe_number": 45, "onset_of_direct_absorption_at_1_per_μm_eV": 5.79, "onset_above_band_gap_eV": 0.01, "onset_of_direct_absorption_at_10_per_μm_eV": 5.91, "direct_absorption_at_589_nm_per_μm": 0, "efficiency_of_an_ideal_solar_cell_0.5_μm_thick_by_direct_absorption_percent": 0.0}, "structure": {"cell": {"a": 6.979, "b": 7.077, "c": 10.882, "beta": 99.22}, "sites": [["C", "2a", 0.0347, 0.0482, 0.3617], ["C", "2a", 0.0098, 0.4486, 0.7432], ["C", "2a", 0.1063, 0.7799, 0.2296], ["C", "2a", 0.0834, 0.709, 0.6021], ["C", "2a", 0.1828, 0.5, 0.8395], ["C", "2a", 0.2677, 0.6946, 0.8187], ["C", "2a", 0.2871, 0.7151, 0.6802], ["C", "2a", 0.3308, 0.0771, 0.6888], ["C", "2a", 0.3732, 0.1091, 0.1156], ["C", "2a", 0.3986, 0.8881, 0.6509], ["C", "2a", 0.4499, 0.3722, 0.4094], ["C", "2a", 0.4567, 0.7284, 0.9088], ["H", "2a", 0.0072, 0.8432, 0.6105], ["H", "2a", -0.0199, 0.1503, 0.7734], ["H", "2a", 0.0972, 0.0761, 0.0309], ["H", "2a", 0.0959, 0.6975, 0.5032], ["H", "2a", 0.1627, 1.0081, 0.4273], ["H", "2a", 0.1532, 0.7883, 0.1387], ["H", "2a", 0.1612, 0.7992, 0.8402], ["H", "2a", 0.2345, 0.7633, 0.3006], ["H", "2a", 0.1894, 0.1146, 0.6354], ["H", "2a", 0.1563, 0.3664, 0.993], ["H", "2a", 0.313, 0.0791, 0.7868], ["H", "2a", 0.295, 0.3916, 0.838], ["H", "2a", 0.3277, 0.1476, 0.2039], ["H", "2a", 0.3661, 0.5908, 0.6541], ["H", "2a", 0.412, -0.0409, 0.1197], ["H", "2a", 0.3697, 0.4953, 0.4321], ["H", "2a", 0.401, 0.2354, 0.4368], ["H", "2a", 0.4328, 0.1882, 0.6735], ["H", "2a", 0.4297, 0.6981, 1.0032], ["H", "2a", 0.498, 0.8774, 0.907], ["O", "2a", 0.1305, 0.497, 0.9618], ["O", "2a", 0.2172, 0.1396, 0.015]], "relaxed_in": "r²SCAN+rVV10", "starting_structure": "a measured one from the Crystallography Open Database"}, "ground_state": {"method": "r²SCAN+rVV10", "program": "dft", "energy_above_hull_meV_per_atom": 131, "magnetic_order": "none"}, "notes_on_the_results": {"notes": ["Every transition is moved up by 0.97 eV, which makes the least direct gap 5.79 eV, as in HSE06. That is also its band gap, to within 0.02 eV.", "The transition across r²SCAN+rVV10's least direct gap, at a point near k = (0.41, 0, −0.27), is weak: its Kane energy 2|p|²/m is 0.35 eV, as a mean over polarisations. The first transition at that point whose mean Kane energy is 1 eV or more lies 0.30 eV higher.", "The polarisations' onsets lie close together: their spread, from where one reaches 1 per μm to where all do, is 0.04 eV.", "Up to 13 eV, the mean ε₂, smoothed by 0.1 eV, has peaks of 3.1 at 6.3 eV and 0.56 at 7.3 eV.", "The remaining notes are on the crystal's structure and ground state.", "The crystal's relaxation moved far from the starting structure.", "Its volume ends 11% smaller and its cell's c ends 16% shorter than in the measured structure from which it began. The calculation leaves out thermal and zero-point expansion.", "Another structure of this formula, a measured one (COD 2206542) in space group P2_12_12_1, made of separate C₆H₁₀O molecules, lies 31 meV per atom below the crystal."]}, "run_times": {"this_property": ["HSE06 single point with band energies (68 atoms, 12 k-points, bands at 9 k-points): 58 s on 16 vCPUs (Intel Xeon).", "r²SCAN+rVV10 single point with independent-particle optics (68 atoms, 36 k-points, 18-point k-mesh for the optics, 224 bands, k·p interpolation between the k-points): 48 s on 16 vCPUs (Intel Xeon).", "r²SCAN+rVV10 single point with independent-particle optics (68 atoms, 36 k-points, 1 k-point for the optics, 102 empty bands): 40 s on 16 vCPUs (Intel Xeon).", "Together these used 39 vCPU-minutes."]}}